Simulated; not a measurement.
{"material": "ScSe on 4H-SiC(000-1)", "family": "contacts to silicon carbide", "design": {"semiconductor": "4H-SiC", "face": "(000-1)", "contact": "ScSe"}, "name": "ScSe on 4H-SiC(000-1)", "semiconductor": "4H-SiC", "semiconductor_face": "(000-1)", "contact": "ScSe", "contact_structure": "relaxed from COD 1537916", "contact_space_group": "Fm-3m", "spin": "none, so any magnetic order is left out", "terminating_element": null, "segregated_element": null, "method": "Periodic cells of alternating semiconductor and contact, each with two interfaces and its own orientation of the contact, which takes the strain. The learned potential PET-MAD chose each cell's endings and arrangement. Our DFT code then relaxed all but the semiconductor's middle in r²SCAN (PAW, 480 eV). A barrier joins r²SCAN's Fermi level to the bulk's HSE06 band edges through the electrostatic potential in that middle, with spin–orbit coupling in the valence edge. It is the named face's, and the interface energy is the mean of that face's and the opposite one's. The interface energy is against the bulk semiconductor and the strained contact, whose strain energy is the learned potential's, at the chemical potentials given, which are in the middle of any range that is left free, and against the pure element for any added atoms. That with no reservoir has each cell at the potentials that favour it least, of those that the two crystals allow. A relaxation has settled once its forces are under 0.12 eV/Å and the next step promises under 0.03 eV, or once they are under 0.35 eV/Å and two steps have gained under 0.03 eV.", "check_against_measurements": {"summary": "This method failed its comparison with measurements on such contacts. Against 8 published barriers of cleanly laid or reacted contacts on bare 6H-SiC, it was 0.39 eV off (root mean square), and 0.18 eV too high on average. Seven more, on oxygen-covered 3C-SiC, were 0.71 eV too low. Over all 15, the difference between two contacts was 0.51 eV off, which is worse than the 0.41 eV of predicting none, and had the right sign in only 12 of 23 pairs that differ by 0.2 eV or more. Most compounds, and interface energies, are unchecked. The calculated gaps are 0.11 to 0.14 eV under the measured ones in Hara's thesis (Kyoto University). So these values are this method's, and aren't known to be a real contact's.", "properties": {}}, "notes": ["on this polar face the barrier is rough, as the potential's slope in the semiconductor's middle is followed in a straight line to the face", "every interface is clean and at 0 K; the search lets the outer 3 to 4 Å of each crystal mix, which for a reactive metal can take up most or all of the contact, as that may be only 11 Å thick", "the search is short and can miss the lowest arrangement, and the barriers have no image lowering or band bending", "the k-mesh is shifted to leave out the zone's centre, so states at a band's very edge aren't sampled; a negative barrier means that the Fermi level lies in the band, and its size is rough", "VASP supplied the band edges' small steps from the k-mesh to the true extrema, and the spin–orbit shift", "the search could add or remove outer atoms, so the element that meets the contact needn't be the one that usually ends this face"], "electron_barrier_eV": 2.15, "hole_barrier_eV": 0.99, "hse06_band_gap_eV": 3.14, "interface_energy_J_per_m2": 1.22, "interface_energy_with_no_reservoir_J_per_m2": 1.31, "values_are": "means over the cells", "cells_without_a_result": 0, "barrier_standard_error_eV": 0.16, "barrier_standard_error_is": "from the 0.27 eV by which such a contact's cells usually scatter", "chemical_potentials_against_the_elements_eV": {"Si": -0.36, "C": -0.36, "Sc": -1.82, "Se": -1.82}, "cells": [{"contact_face": "(100)", "contact_strains_percent": [1.4, -2.4], "area_angstrom2": 73.7, "formula": "C81Sc30Se30Si81", "electron_barrier_eV": 2.16, "hole_barrier_eV": 0.98, "interface_energy_J_per_m2": 1.36, "rough_electron_barrier_at_the_opposite_face_eV": 1.49, "k_mesh": [6, 2, 1], "largest_force_eV_per_angstrom": 0.09, "relaxation_settled": true, "thickest_mixed_layer_angstrom": 0.0, "contact_atoms": 60, "contact_atoms_over_3.6_angstrom_from_the_semiconductors": 40, "structure_from_the_learned_potential": {"lattice_angstrom": [[4.614, 2.664, 0.0], [-9.227, 10.655, 0.0], [2.955, -1.594, 40.616]], "species": ["Se", "Sc", "Se", "Se", "Se", "Se", "Sc", "Sc", "Sc", "Sc", "Se", "Se", "Se", "Se", "Se", "Sc", "Sc", "Sc", "Sc", "Sc", "Si", "Si", "Si", "Si", "Si", "Si", "Si", "Si", "Si", "C", "C", "C", "C", "C", "C", "C", "C", "C", "Si", "Si", "Si", "Si", "Si", "Si", "Si", "Si", "Si", "C", "C", "C", "C", "C", "C", "C", "C", "C", "Si", "Si", "Si", "Si", "Si", "Si", "Si", "Si", "Si", "C", "C", "C", "C", "C", "C", "C", "C", "C", "Si", "Si", "Si", "Si", "Si", "Si", "Si", "Si", "Si", "C", "C", "C", "C", "C", "C", "C", "C", "C", "Si", "Si", "Si", "Si", "Si", "Si", "Si", "Si", "Si", "C", "C", "C", "C", "C", "C", "C", "C", "C", "Si", "Si", "Si", "Si", "Si", "Si", "Si", "Si", "Si", "C", "C", "C", "C", "C", "C", "C", "C", "C", "Si", "Si", "Si", "Si", "Si", "Si", "Si", "Si", "Si", "C", "C", "C", "C", "C", "C", "C", "C", "C", "Si", "Si", "Si", "Si", "Si", "Si", "Si", "Si", "Si", "C", "C", "C", "C", "C", "C", "C", "C", "C", "Si", "Si", "Si", "Si", "Si", "Si", "Si", "Si", "Si", "C", "C", "C", "C", "C", "C", "C", "C", "C", "Sc", "Sc", "Sc", "Sc", "Sc", "Se", "Se", "Se", "Se", "Se", "Sc", "Sc", "Sc", "Sc", "Sc", "Se", "Se", "Se", "Se", "Se", "Sc", "Sc", "Sc", "Sc", "Sc", "Se", "Se", "Se", "Se", "Se", "Sc", "Sc", "Sc", "Sc", "Sc", "Se", "Se", "Se", "Se", "Se"], "cartesian_positions_angstrom": [[-1.78, 6.1, -16.362], [-4.086, 4.768, -16.407], [-4.544, 10.899, -16.353], [0.995, 1.308, -16.353], [1.909, 5.033, -16.347], [-5.474, 7.164, -16.339], [3.303, 2.638, -16.371], [-6.852, 9.569, -16.375], [-3.166, 8.495, -16.344], [-0.4, 3.706, -16.348], [-4.046, 4.791, -13.711], [3.314, 2.698, -13.674], [-6.785, 9.543, -13.678], [-3.21, 8.481, -13.669], [-0.423, 3.669, -13.67], [1.809, 5.049, -12.893], [-5.526, 7.072, -12.897], [1.163, 1.189, -12.681], [-4.547, 11.096, -12.672], [-1.677, 6.154, -12.658], [-1.521, 8.023, -10.42], [0.032, 5.333, -10.42], [-1.549, 2.642, -10.412], [-4.641, 7.998, -10.413], [1.518, 2.711, -10.4], [-3.044, 10.619, -10.398], [-4.602, 13.306, -10.399], [-6.163, 10.679, -10.4], [-3.06, 5.34, -10.365], [-1.513, 6.234, -9.788], [-4.599, 11.53, -9.78], [1.53, 0.911, -9.775], [-0.025, 3.565, -9.767], [3.082, 3.534, -9.758], [-3.08, 8.856, -9.766], [-6.166, 8.9, -9.758], [-3.071, 3.559, -9.744], [-4.607, 6.221, -9.742], [-1.532, 6.224, -7.878], [-0.006, 3.56, -7.878], [-4.609, 11.538, -7.877], [3.079, 3.548, -7.873], [-3.075, 8.875, -7.877], [1.532, 0.901, -7.875], [-6.155, 8.889, -7.872], [-3.074, 3.554, -7.861], [-4.614, 6.221, -7.861], [-6.15, 12.426, -7.258], [-7.696, 9.777, -7.258], [-3.071, 7.104, -7.253], [-1.539, 4.45, -7.252], [-6.156, 7.11, -7.254], [-0.004, 1.784, -7.254], [-4.612, 9.767, -7.254], [1.538, 4.438, -7.254], [-0.0, 7.107, -7.247], [0.001, 1.779, -5.355], [-7.691, 9.77, -5.356], [-6.149, 12.43, -5.357], [-6.152, 7.106, -5.356], [-4.612, 9.768, -5.355], [0.0, 7.105, -5.351], [-3.072, 7.104, -5.354], [1.539, 4.439, -5.355], [-1.537, 4.444, -5.354], [1.539, 0.89, -4.724], [-6.152, 8.882, -4.724], [-4.612, 11.543, -4.724], [-4.613, 6.218, -4.723], [-3.075, 8.88, -4.723], [-3.074, 3.552, -4.723], [-1.536, 6.217, -4.72], [3.077, 3.551, -4.725], [-0.0, 3.554, -4.723], [1.538, 0.888, -2.832], [-6.152, 8.879, -2.832], [-4.614, 11.543, -2.832], [-4.614, 6.215, -2.832], [-3.076, 8.879, -2.832], [-3.076, 3.552, -2.832], [-1.538, 6.215, -2.832], [3.076, 3.552, -2.832], [0.0, 3.552, -2.832], [-6.152, 10.655, -2.209], [-4.614, 7.991, -2.209], [-3.076, 10.655, -2.209], [-3.076, 5.327, -2.209], [-1.538, 7.991, -2.209], [-1.538, 2.664, -2.209], [0.0, 5.327, -2.209], [0.0, 0.0, -2.209], [1.538, 2.664, -2.209], [-6.152, 10.655, -0.315], [-4.614, 7.991, -0.315], [-3.076, 10.655, -0.315], [-3.076, 5.327, -0.315], [-1.538, 7.991, -0.315], [-1.538, 2.664, -0.315], [0.0, 5.327, -0.315], [0.0, 0.0, -0.315], [1.538, 2.664, -0.315], [1.538, 0.888, 0.315], [-6.152, 8.879, 0.315], [-4.614, 11.543, 0.315], [-4.614, 6.215, 0.315], [-3.076, 8.879, 0.315], [-3.076, 3.552, 0.315], [-1.538, 6.215, 0.315], [3.076, 3.552, 0.315], [0.0, 3.552, 0.315], [1.538, 0.888, 2.203], [-6.152, 8.879, 2.203], [-4.614, 11.543, 2.203], [-4.614, 6.215, 2.203], [-3.076, 8.879, 2.203], [-3.076, 3.552, 2.203], [-1.538, 6.215, 2.203], [3.076, 3.552, 2.203], [0.0, 3.552, 2.203], [0.0, 1.776, 2.826], [-7.69, 9.767, 2.826], [-6.152, 12.431, 2.826], [-6.152, 7.103, 2.826], [-4.614, 9.767, 2.826], [0.0, 7.103, 2.826], [-3.076, 7.103, 2.826], [1.538, 4.44, 2.826], [-1.538, 4.44, 2.826], [0.0, 1.775, 4.726], [-7.69, 9.766, 4.723], [-6.153, 12.429, 4.722], [-6.15, 7.102, 4.726], [-4.613, 9.766, 4.726], [-0.002, 7.101, 4.724], [-3.075, 7.101, 4.728], [1.537, 4.441, 4.726], [-1.538, 4.442, 4.728], [1.539, 0.885, 5.353], [-6.154, 8.879, 5.351], [-4.615, 11.544, 5.352], [-4.612, 6.21, 5.352], [-3.075, 8.877, 5.355], [-3.078, 3.555, 5.351], [-1.538, 6.216, 5.364], [3.074, 3.547, 5.35], [0.0, 3.551, 5.355], [3.071, 3.54, 7.242], [-3.084, 3.559, 7.245], [-6.161, 8.875, 7.245], [-4.607, 6.202, 7.248], [-3.079, 8.873, 7.25], [-0.004, 3.548, 7.249], [-4.613, 11.55, 7.247], [-7.681, 11.537, 7.249], [-1.53, 6.218, 7.271], [-1.557, 2.653, 7.828], [-4.628, 7.975, 7.836], [-3.091, 10.65, 7.858], [1.532, 2.652, 7.863], [-6.136, 10.651, 7.859], [0.012, 5.32, 7.871], [0.007, 0.012, 7.861], [-1.534, 8.003, 7.871], [-3.066, 5.328, 7.882], [-1.595, 2.623, 9.713], [-4.677, 7.963, 9.726], [-3.114, 10.6, 9.768], [1.479, 2.659, 9.775], [-6.094, 10.647, 9.777], [0.02, 5.285, 9.795], [-1.552, 8.029, 9.795], [0.029, 0.053, 9.781], [-2.999, 5.363, 9.82], [-0.08, 3.495, 10.369], [-3.156, 8.835, 10.374], [-6.193, 8.852, 10.384], [-1.455, 6.265, 10.394], [3.042, 3.538, 10.404], [-7.606, 11.523, 10.43], [-4.593, 11.62, 10.432], [-3.055, 3.569, 10.461], [-4.569, 6.216, 10.468], [-0.054, 7.038, 11.99], [2.844, 1.998, 12.04], [-7.594, 9.4, 12.048], [-3.825, 7.84, 12.272], [-1.222, 3.229, 12.285], [-5.192, 10.349, 13.316], [1.143, 4.495, 13.316], [-1.575, 9.249, 13.319], [0.267, 0.87, 13.333], [-2.48, 5.566, 13.377], [1.164, 4.5, 15.936], [-1.589, 9.274, 15.939], [-5.292, 10.367, 15.963], [0.249, 0.76, 15.991], [-2.532, 5.556, 16.026], [-3.906, 7.958, 16.066], [-7.589, 9.021, 16.07], [-1.14, 3.16, 16.064], [2.554, 2.099, 16.077], [-0.221, 6.883, 16.105], [-7.587, 9.036, 18.828], [-3.896, 7.957, 18.828], [-1.133, 3.165, 18.82], [2.569, 2.096, 18.832], [-0.209, 6.897, 18.847], [-1.595, 9.295, 18.756], [-2.517, 5.562, 18.785], [0.254, 0.772, 18.766], [-5.277, 10.357, 18.758], [1.174, 4.494, 18.754], [-5.276, 10.362, 21.501], [-1.59, 9.302, 21.502], [1.179, 4.503, 21.499], [0.253, 0.774, 21.503], [-2.516, 5.566, 21.515], [-3.896, 7.965, 21.535], [-0.212, 6.899, 21.552], [2.56, 2.102, 21.543], [-7.587, 9.033, 21.536], [-1.13, 3.17, 21.519]]}, "structure_relaxed_in_r2scan": {"lattice_angstrom": [[4.614, 2.664, 0.0], [-9.227, 10.655, 0.0], [2.94, -1.593, 40.738]], "species": ["Se", "Sc", "Se", "Se", "Se", "Se", "Sc", "Sc", "Sc", "Sc", "Se", "Se", "Se", "Se", "Se", "Sc", "Sc", "Sc", "Sc", "Sc", "Si", "Si", "Si", "Si", "Si", "Si", "Si", "Si", "Si", "C", "C", "C", "C", "C", "C", "C", "C", "C", "Si", "Si", "Si", "Si", "Si", "Si", "Si", "Si", "Si", "C", "C", "C", "C", "C", "C", "C", "C", "C", "Si", "Si", "Si", "Si", "Si", "Si", "Si", "Si", "Si", "C", "C", "C", "C", "C", "C", "C", "C", "C", "Si", "Si", "Si", "Si", "Si", "Si", "Si", "Si", "Si", "C", "C", "C", "C", "C", "C", "C", "C", "C", "Si", "Si", "Si", "Si", "Si", "Si", "Si", "Si", "Si", "C", "C", "C", "C", "C", "C", "C", "C", "C", "Si", "Si", "Si", "Si", "Si", "Si", "Si", "Si", "Si", "C", "C", "C", "C", "C", "C", "C", "C", "C", "Si", "Si", "Si", "Si", "Si", "Si", "Si", "Si", "Si", "C", "C", "C", "C", "C", "C", "C", "C", "C", "Si", "Si", "Si", "Si", "Si", "Si", "Si", "Si", "Si", "C", "C", "C", "C", "C", "C", "C", "C", "C", "Si", "Si", "Si", "Si", "Si", "Si", "Si", "Si", "Si", "C", "C", "C", "C", "C", "C", "C", "C", "C", "Sc", "Sc", "Sc", "Sc", "Sc", "Se", "Se", "Se", "Se", "Se", "Sc", "Sc", "Sc", "Sc", "Sc", "Se", "Se", "Se", "Se", "Se", "Sc", "Sc", "Sc", "Sc", "Sc", "Se", "Se", "Se", "Se", "Se", "Sc", "Sc", "Sc", "Sc", "Sc", "Se", "Se", "Se", "Se", "Se"], "cartesian_positions_angstrom": [[-1.785, 6.086, -16.366], [-4.092, 4.756, -16.327], [-4.555, 10.884, -16.362], [0.984, 1.29, -16.367], [1.891, 5.013, -16.341], [-5.491, 7.142, -16.33], [3.29, 2.621, -16.346], [-6.862, 9.55, -16.347], [-3.185, 8.473, -16.313], [-0.418, 3.683, -16.316], [-4.008, 4.802, -13.607], [3.33, 2.663, -13.649], [-6.803, 9.564, -13.647], [-3.225, 8.462, -13.666], [-0.446, 3.651, -13.668], [1.826, 4.969, -12.878], [-5.563, 7.106, -12.882], [1.142, 1.189, -12.596], [-4.556, 11.068, -12.59], [-1.653, 6.156, -12.52], [-1.524, 8.053, -10.416], [0.061, 5.307, -10.416], [-1.545, 2.633, -10.438], [-4.642, 7.996, -10.439], [1.529, 2.743, -10.411], [-3.01, 10.607, -10.411], [-4.614, 13.299, -10.37], [-6.17, 10.663, -10.368], [-3.074, 5.326, -10.29], [-1.501, 6.235, -9.822], [-4.591, 11.518, -9.793], [1.529, 0.919, -9.792], [-0.021, 3.554, -9.745], [3.092, 3.533, -9.732], [-3.083, 8.858, -9.746], [-6.158, 8.901, -9.733], [-3.06, 3.556, -9.726], [-4.6, 6.224, -9.726], [-1.533, 6.218, -7.885], [-0.01, 3.553, -7.871], [-4.606, 11.53, -7.876], [3.078, 3.545, -7.861], [-3.079, 8.869, -7.871], [1.53, 0.9, -7.876], [-6.155, 8.885, -7.862], [-3.072, 3.55, -7.851], [-4.613, 6.216, -7.851], [-6.147, 12.419, -7.258], [-7.697, 9.776, -7.258], [-3.068, 7.096, -7.25], [-1.539, 4.45, -7.248], [-6.157, 7.105, -7.247], [-0.001, 1.776, -7.246], [-4.612, 9.766, -7.246], [1.536, 4.434, -7.246], [-0.003, 7.1, -7.247], [0.0, 1.777, -5.352], [-7.692, 9.77, -5.355], [-6.151, 12.424, -5.355], [-6.152, 7.102, -5.352], [-4.613, 9.768, -5.351], [-0.007, 7.1, -5.35], [-3.071, 7.104, -5.353], [1.541, 4.439, -5.351], [-1.536, 4.441, -5.351], [1.537, 0.887, -4.723], [-6.153, 8.88, -4.725], [-4.612, 11.544, -4.723], [-4.61, 6.214, -4.725], [-3.077, 8.88, -4.722], [-3.077, 3.554, -4.724], [-1.541, 6.212, -4.718], [3.078, 3.546, -4.725], [0.002, 3.552, -4.722], [1.538, 0.888, -2.832], [-6.152, 8.879, -2.832], [-4.614, 11.543, -2.832], [-4.614, 6.215, -2.832], [-3.076, 8.879, -2.832], [-3.076, 3.552, -2.832], [-1.538, 6.215, -2.832], [3.076, 3.552, -2.832], [0.0, 3.552, -2.832], [-6.152, 10.655, -2.209], [-4.614, 7.991, -2.209], [-3.076, 10.655, -2.209], [-3.076, 5.327, -2.209], [-1.538, 7.991, -2.209], [-1.538, 2.664, -2.209], [0.0, 5.327, -2.209], [0.0, 0.0, -2.209], [1.538, 2.664, -2.209], [-6.152, 10.655, -0.315], [-4.614, 7.991, -0.315], [-3.076, 10.655, -0.315], [-3.076, 5.327, -0.315], [-1.538, 7.991, -0.315], [-1.538, 2.664, -0.315], [0.0, 5.327, -0.315], [0.0, 0.0, -0.315], [1.538, 2.664, -0.315], [1.538, 0.888, 0.315], [-6.152, 8.879, 0.315], [-4.614, 11.543, 0.315], [-4.614, 6.215, 0.315], [-3.076, 8.879, 0.315], [-3.076, 3.552, 0.315], [-1.538, 6.215, 0.315], [3.076, 3.552, 0.315], [0.0, 3.552, 0.315], [1.538, 0.888, 2.203], [-6.152, 8.879, 2.203], [-4.614, 11.543, 2.203], [-4.614, 6.215, 2.203], [-3.076, 8.879, 2.203], [-3.076, 3.552, 2.203], [-1.538, 6.215, 2.203], [3.076, 3.552, 2.203], [0.0, 3.552, 2.203], [0.0, 1.776, 2.826], [-7.69, 9.767, 2.826], [-6.152, 12.431, 2.826], [-6.152, 7.103, 2.826], [-4.614, 9.767, 2.826], [0.0, 7.103, 2.826], [-3.076, 7.103, 2.826], [1.538, 4.44, 2.826], [-1.538, 4.44, 2.826], [0.001, 1.776, 4.725], [-7.688, 9.768, 4.721], [-6.149, 12.43, 4.72], [-6.151, 7.102, 4.724], [-4.611, 9.767, 4.725], [0.0, 7.104, 4.721], [-3.074, 7.1, 4.726], [1.538, 4.441, 4.724], [-1.539, 4.444, 4.726], [1.542, 0.888, 5.354], [-6.153, 8.881, 5.353], [-4.61, 11.546, 5.354], [-4.613, 6.213, 5.351], [-3.074, 8.878, 5.357], [-3.078, 3.555, 5.349], [-1.534, 6.218, 5.362], [3.076, 3.548, 5.351], [0.001, 3.552, 5.355], [3.071, 3.549, 7.24], [-3.082, 3.561, 7.241], [-6.156, 8.876, 7.242], [-4.607, 6.204, 7.243], [-3.074, 8.875, 7.25], [-0.001, 3.555, 7.248], [-4.607, 11.552, 7.246], [-7.679, 11.545, 7.246], [-1.532, 6.218, 7.267], [-1.554, 2.66, 7.834], [-4.624, 7.978, 7.837], [-3.086, 10.657, 7.874], [1.536, 2.655, 7.876], [-6.134, 10.656, 7.862], [0.013, 5.327, 7.875], [0.009, 0.016, 7.864], [-1.53, 8.002, 7.876], [-3.068, 5.33, 7.889], [-1.588, 2.638, 9.708], [-4.665, 7.966, 9.712], [-3.103, 10.594, 9.78], [1.473, 2.674, 9.784], [-6.096, 10.65, 9.762], [0.014, 5.29, 9.792], [-1.56, 8.025, 9.792], [0.022, 0.055, 9.765], [-3.007, 5.365, 9.814], [-0.078, 3.507, 10.378], [-3.152, 8.836, 10.379], [-6.174, 8.859, 10.401], [-1.468, 6.26, 10.402], [3.049, 3.55, 10.412], [-7.616, 11.514, 10.449], [-4.605, 11.622, 10.447], [-3.054, 3.569, 10.47], [-4.58, 6.224, 10.471], [-0.068, 7.055, 11.946], [2.896, 1.984, 11.984], [-7.6, 9.511, 11.971], [-3.926, 7.908, 12.265], [-1.242, 3.21, 12.274], [-5.218, 10.345, 13.386], [1.097, 4.505, 13.37], [-1.619, 9.227, 13.374], [0.232, 0.891, 13.406], [-2.503, 5.584, 13.418], [1.14, 4.498, 15.919], [-1.617, 9.272, 15.924], [-5.315, 10.363, 15.974], [0.23, 0.755, 16.0], [-2.549, 5.554, 15.992], [-3.931, 7.953, 16.196], [-7.612, 9.017, 16.193], [-1.163, 3.159, 16.207], [2.532, 2.1, 16.194], [-0.238, 6.884, 16.227], [-7.615, 9.025, 18.972], [-3.927, 7.952, 18.981], [-1.16, 3.16, 18.991], [2.538, 2.09, 18.972], [-0.233, 6.886, 18.988], [-1.62, 9.285, 18.824], [-2.542, 5.556, 18.844], [0.227, 0.764, 18.834], [-5.306, 10.351, 18.826], [1.15, 4.488, 18.827], [-5.301, 10.343, 21.575], [-1.619, 9.294, 21.582], [1.152, 4.494, 21.585], [0.224, 0.766, 21.574], [-2.54, 5.548, 21.587], [-3.919, 7.951, 21.674], [-0.238, 6.889, 21.688], [2.535, 2.091, 21.679], [-7.615, 9.024, 21.671], [-1.154, 3.159, 21.688]]}}, {"contact_face": "(100)", "contact_strains_percent": [-2.4, -6.1], "area_angstrom2": 41.0, "formula": "C45Sc15Se15Si45", "electron_barrier_eV": 2.1, "hole_barrier_eV": 1.03, "interface_energy_J_per_m2": 0.95, "rough_electron_barrier_at_the_opposite_face_eV": 1.55, "k_mesh": [6, 4, 1], "largest_force_eV_per_angstrom": 0.119, "relaxation_settled": true, "thickest_mixed_layer_angstrom": 0.0, "contact_atoms": 30, "contact_atoms_over_3.6_angstrom_from_the_semiconductors": 19, "structure_from_the_learned_potential": {"lattice_angstrom": [[4.614, 2.664, 0.0], [-6.152, 5.327, 0.0], [0.752, -3.125, 38.136]], "species": ["Sc", "Sc", "Se", "Se", "Se", "Sc", "Se", "Se", "Se", "Sc", "Sc", "Sc", "Si", "Si", "Si", "Si", "Si", "C", "C", "C", "C", "C", "Si", "Si", "Si", "Si", "Si", "C", "C", "C", "C", "C", "Si", "Si", "Si", "Si", "Si", "C", "C", "C", "C", "C", "Si", "Si", "Si", "Si", "Si", "C", "C", "C", "C", "C", "Si", "Si", "Si", "Si", "Si", "C", "C", "C", "C", "C", "Si", "Si", "Si", "Si", "Si", "C", "C", "C", "C", "C", "Si", "Si", "Si", "Si", "Si", "C", "C", "C", "C", "C", "Si", "Si", "Si", "Si", "Si", "C", "C", "C", "C", "C", "Si", "Si", "Si", "Si", "Si", "C", "C", "C", "C", "C", "Sc", "Sc", "Sc", "Se", "Se", "Se", "Sc", "Sc", "Se", "Se", "Sc", "Se", "Sc", "Sc", "Sc", "Se", "Se", "Se"], "cartesian_positions_angstrom": [[3.324, 2.524, -16.563], [-3.853, 4.3, -16.565], [-1.548, 5.634, -16.428], [2.039, 4.743, -16.416], [1.018, 1.191, -16.426], [-0.266, 3.412, -16.508], [3.35, 2.546, -13.787], [-3.817, 4.31, -13.79], [-0.305, 3.386, -13.756], [1.931, 4.682, -12.875], [1.139, 1.167, -12.701], [-1.501, 5.749, -12.696], [1.527, 2.72, -10.407], [0.043, 5.294, -10.406], [-1.527, 7.987, -10.405], [-3.079, 5.345, -10.406], [-1.546, 2.661, -10.402], [-1.517, 6.207, -9.794], [1.539, 0.913, -9.791], [-3.079, 3.567, -9.755], [3.084, 3.544, -9.753], [-0.016, 3.545, -9.738], [-1.532, 6.21, -7.886], [1.535, 0.898, -7.885], [3.08, 3.552, -7.869], [-3.074, 3.556, -7.869], [-0.002, 3.552, -7.862], [-3.072, 7.099, -7.264], [-4.617, 4.446, -7.264], [1.539, 4.441, -7.251], [-1.538, 4.444, -7.25], [0.002, 1.776, -7.249], [0.001, 1.776, -5.353], [-4.616, 4.444, -5.358], [-3.075, 7.103, -5.358], [1.537, 4.442, -5.353], [-1.539, 4.444, -5.353], [1.539, 0.89, -4.723], [-3.078, 3.555, -4.724], [-1.537, 6.218, -4.724], [3.075, 3.552, -4.724], [-0.002, 3.553, -4.723], [1.538, 0.888, -2.832], [-3.076, 3.552, -2.832], [-1.538, 6.215, -2.832], [3.076, 3.552, -2.832], [0.0, 3.552, -2.832], [-3.076, 5.327, -2.209], [-1.538, 2.664, -2.209], [0.0, 5.327, -2.209], [0.0, 0.0, -2.209], [1.538, 2.664, -2.209], [-3.076, 5.327, -0.315], [-1.538, 2.664, -0.315], [0.0, 5.327, -0.315], [0.0, 0.0, -0.315], [1.538, 2.664, -0.315], [1.538, 0.888, 0.315], [-3.076, 3.552, 0.315], [-1.538, 6.215, 0.315], [3.076, 3.552, 0.315], [0.0, 3.552, 0.315], [1.538, 0.888, 2.203], [-3.076, 3.552, 2.203], [-1.538, 6.215, 2.203], [3.076, 3.552, 2.203], [0.0, 3.552, 2.203], [0.0, 1.776, 2.826], [-4.614, 4.44, 2.826], [-3.076, 7.103, 2.826], [1.538, 4.44, 2.826], [-1.538, 4.44, 2.826], [0.002, 1.772, 4.726], [-4.616, 4.442, 4.726], [-3.077, 7.102, 4.724], [1.539, 4.438, 4.726], [-1.538, 4.44, 4.726], [1.54, 0.888, 5.365], [-3.079, 3.553, 5.352], [-1.541, 6.217, 5.353], [3.077, 3.547, 5.353], [0.0, 3.548, 5.352], [-3.084, 3.551, 7.241], [-0.003, 3.541, 7.241], [3.082, 3.54, 7.245], [-1.543, 6.223, 7.245], [1.547, 0.891, 7.266], [-1.551, 2.65, 7.838], [-0.017, 5.32, 7.838], [-3.064, 5.323, 7.876], [1.542, 2.674, 7.876], [0.011, 0.004, 7.877], [-1.605, 2.638, 9.726], [-0.054, 5.278, 9.726], [1.523, 2.706, 9.797], [-3.045, 5.289, 9.797], [0.072, 0.039, 9.804], [-0.079, 3.525, 10.384], [-3.136, 3.493, 10.383], [-4.536, 6.257, 10.408], [-1.512, 6.252, 10.46], [3.123, 3.552, 10.462], [3.003, 1.731, 11.987], [0.216, 6.128, 12.26], [-0.732, 2.443, 12.259], [1.513, 3.854, 13.349], [-2.053, 4.704, 13.349], [0.512, 0.29, 13.443], [1.511, 3.832, 16.049], [-2.079, 4.722, 16.049], [-0.8, 2.502, 16.16], [0.227, 6.051, 16.161], [0.473, 0.275, 16.135], [2.781, 1.608, 16.182], [0.233, 6.056, 18.966], [-0.794, 2.506, 18.964], [2.792, 1.615, 18.975], [1.511, 3.836, 18.851], [0.483, 0.282, 18.897], [-2.078, 4.724, 18.852]]}, "structure_relaxed_in_r2scan": {"lattice_angstrom": [[4.614, 2.664, 0.0], [-6.152, 5.327, 0.0], [0.733, -3.132, 38.241]], "species": ["Sc", "Sc", "Se", "Se", "Se", "Sc", "Se", "Se", "Se", "Sc", "Sc", "Sc", "Si", "Si", "Si", "Si", "Si", "C", "C", "C", "C", "C", "Si", "Si", "Si", "Si", "Si", "C", "C", "C", "C", "C", "Si", "Si", "Si", "Si", "Si", "C", "C", "C", "C", "C", "Si", "Si", "Si", "Si", "Si", "C", "C", "C", "C", "C", "Si", "Si", "Si", "Si", "Si", "C", "C", "C", "C", "C", "Si", "Si", "Si", "Si", "Si", "C", "C", "C", "C", "C", "Si", "Si", "Si", "Si", "Si", "C", "C", "C", "C", "C", "Si", "Si", "Si", "Si", "Si", "C", "C", "C", "C", "C", "Si", "Si", "Si", "Si", "Si", "C", "C", "C", "C", "C", "Sc", "Sc", "Sc", "Se", "Se", "Se", "Sc", "Sc", "Se", "Se", "Sc", "Se", "Sc", "Sc", "Sc", "Se", "Se", "Se"], "cartesian_positions_angstrom": [[3.322, 2.514, -16.54], [-3.856, 4.289, -16.538], [-1.55, 5.623, -16.394], [2.031, 4.728, -16.375], [1.016, 1.181, -16.395], [-0.276, 3.397, -16.499], [3.379, 2.53, -13.741], [-3.811, 4.33, -13.741], [-0.304, 3.378, -13.751], [1.955, 4.682, -12.89], [1.144, 1.173, -12.617], [-1.489, 5.738, -12.614], [1.532, 2.744, -10.408], [0.068, 5.281, -10.408], [-1.538, 7.985, -10.368], [-3.08, 5.327, -10.367], [-1.547, 2.657, -10.433], [-1.508, 6.202, -9.798], [1.544, 0.918, -9.798], [-3.074, 3.566, -9.729], [3.09, 3.544, -9.729], [-0.016, 3.542, -9.718], [-1.53, 6.201, -7.878], [1.533, 0.899, -7.878], [3.08, 3.547, -7.857], [-3.077, 3.555, -7.857], [-0.007, 3.545, -7.855], [-3.069, 7.09, -7.264], [-4.622, 4.449, -7.265], [1.537, 4.438, -7.245], [-1.541, 4.441, -7.237], [0.003, 1.769, -7.238], [0.002, 1.772, -5.346], [-4.618, 4.441, -5.36], [-3.075, 7.1, -5.359], [1.536, 4.439, -5.351], [-1.538, 4.442, -5.345], [1.542, 0.885, -4.724], [-3.08, 3.554, -4.725], [-1.539, 6.219, -4.724], [3.074, 3.548, -4.724], [-0.001, 3.549, -4.721], [1.538, 0.888, -2.832], [-3.076, 3.552, -2.832], [-1.538, 6.215, -2.832], [3.076, 3.552, -2.832], [0.0, 3.552, -2.832], [-3.076, 5.327, -2.209], [-1.538, 2.664, -2.209], [0.0, 5.327, -2.209], [0.0, 0.0, -2.209], [1.538, 2.664, -2.209], [-3.076, 5.327, -0.315], [-1.538, 2.664, -0.315], [0.0, 5.327, -0.315], [0.0, 0.0, -0.315], [1.538, 2.664, -0.315], [1.538, 0.888, 0.315], [-3.076, 3.552, 0.315], [-1.538, 6.215, 0.315], [3.076, 3.552, 0.315], [0.0, 3.552, 0.315], [1.538, 0.888, 2.203], [-3.076, 3.552, 2.203], [-1.538, 6.215, 2.203], [3.076, 3.552, 2.203], [0.0, 3.552, 2.203], [0.0, 1.776, 2.826], [-4.614, 4.44, 2.826], [-3.076, 7.103, 2.826], [1.538, 4.44, 2.826], [-1.538, 4.44, 2.826], [0.007, 1.775, 4.724], [-4.609, 4.445, 4.725], [-3.074, 7.106, 4.722], [1.538, 4.437, 4.723], [-1.538, 4.445, 4.723], [1.544, 0.891, 5.365], [-3.073, 3.551, 5.35], [-1.536, 6.224, 5.349], [3.08, 3.553, 5.35], [-0.002, 3.55, 5.35], [-3.08, 3.554, 7.238], [-0.001, 3.548, 7.238], [3.082, 3.544, 7.242], [-1.539, 6.228, 7.241], [1.55, 0.892, 7.266], [-1.546, 2.653, 7.841], [-0.014, 5.326, 7.842], [-3.057, 5.326, 7.878], [1.543, 2.677, 7.879], [0.011, 0.009, 7.882], [-1.6, 2.647, 9.722], [-0.045, 5.282, 9.722], [1.514, 2.704, 9.795], [-3.052, 5.288, 9.794], [0.062, 0.036, 9.798], [-0.074, 3.535, 10.393], [-3.127, 3.498, 10.393], [-4.552, 6.252, 10.416], [-1.515, 6.245, 10.466], [3.112, 3.556, 10.466], [3.001, 1.732, 11.951], [0.203, 6.097, 12.249], [-0.768, 2.452, 12.248], [1.486, 3.841, 13.388], [-2.081, 4.691, 13.386], [0.499, 0.287, 13.471], [1.492, 3.819, 16.041], [-2.097, 4.71, 16.038], [-0.818, 2.491, 16.256], [0.212, 6.038, 16.254], [0.458, 0.264, 16.102], [2.767, 1.597, 16.275], [0.21, 6.039, 19.078], [-0.817, 2.49, 19.08], [2.771, 1.6, 19.09], [1.491, 3.82, 18.941], [0.464, 0.268, 18.965], [-2.098, 4.709, 18.94]]}}, {"contact_face": "(111)", "contact_strains_percent": [5.4, 5.4], "area_angstrom2": 57.4, "formula": "C63Sc19Se20Si63", "electron_barrier_eV": 2.18, "hole_barrier_eV": 0.95, "interface_energy_J_per_m2": 1.36, "rough_electron_barrier_at_the_opposite_face_eV": 1.03, "k_mesh": [4, 4, 1], "largest_force_eV_per_angstrom": 0.073, "relaxation_settled": true, "thickest_mixed_layer_angstrom": 0.0, "contact_atoms": 39, "contact_atoms_over_3.6_angstrom_from_the_semiconductors": 27, "structure_from_the_learned_potential": {"lattice_angstrom": [[6.152, 5.327, 0.0], [-7.689, 2.664, 0.0], [-0.325, -2.266, 38.342]], "species": ["Se", "Se", "Se", "Se", "Sc", "Sc", "Sc", "Sc", "Se", "Se", "Se", "Se", "Si", "Si", "Si", "Si", "Si", "Si", "Si", "C", "C", "C", "C", "C", "C", "C", "Si", "Si", "Si", "Si", "Si", "Si", "Si", "C", "C", "C", "C", "C", "C", "C", "Si", "Si", "Si", "Si", "Si", "Si", "Si", "C", "C", "C", "C", "C", "C", "C", "Si", "Si", "Si", "Si", "Si", "Si", "Si", "C", "C", "C", "C", "C", "C", "C", "Si", "Si", "Si", "Si", "Si", "Si", "Si", "C", "C", "C", "C", "C", "C", "C", "Si", "Si", "Si", "Si", "Si", "Si", "Si", "C", "C", "C", "C", "C", "C", "C", "Si", "Si", "Si", "Si", "Si", "Si", "Si", "C", "C", "C", "C", "C", "C", "C", "Si", "Si", "Si", "Si", "Si", "Si", "Si", "C", "C", "C", "C", "C", "C", "C", "Si", "Si", "Si", "Si", "Si", "Si", "Si", "C", "C", "C", "C", "C", "C", "C", "Sc", "Sc", "Sc", "Se", "Se", "Se", "Se", "Sc", "Sc", "Sc", "Sc", "Se", "Se", "Se", "Se", "Sc", "Sc", "Sc", "Sc", "Se", "Se", "Se", "Se", "Sc", "Sc", "Sc", "Sc"], "cartesian_positions_angstrom": [[-6.588, 3.499, -15.642], [4.075, 3.709, -15.628], [-2.673, 2.292, -15.474], [0.312, 4.873, -15.419], [-4.414, 4.18, -14.352], [-0.476, 6.439, -13.418], [3.073, 5.156, -13.275], [-1.064, 2.986, -13.21], [1.6, 2.977, -12.701], [-0.509, 0.388, -12.66], [-2.645, 5.115, -12.631], [-4.376, 2.182, -12.627], [0.01, 5.364, -10.52], [3.079, 5.33, -10.465], [-1.519, 2.668, -10.465], [1.552, 2.705, -10.351], [-0.073, 0.037, -10.325], [-4.596, 2.613, -10.301], [-3.05, 5.303, -10.29], [-6.158, 3.554, -9.86], [0.011, 3.584, -9.788], [-1.534, 6.238, -9.785], [3.101, 3.541, -9.776], [-3.074, 3.534, -9.762], [1.531, 6.187, -9.745], [-1.567, 0.911, -9.725], [0.003, 3.565, -7.89], [-1.532, 6.225, -7.867], [-6.155, 3.556, -7.878], [1.537, 6.203, -7.865], [3.083, 3.554, -7.863], [-1.549, 0.897, -7.858], [-3.072, 3.543, -7.856], [-1.536, 4.446, -7.266], [-4.616, 4.437, -7.266], [0.003, 1.785, -7.271], [0.001, 7.111, -7.263], [1.542, 4.435, -7.253], [4.617, 4.442, -7.253], [-3.084, 1.776, -7.241], [0.001, 1.78, -5.357], [1.538, 4.439, -5.35], [-4.615, 4.441, -5.352], [4.615, 4.44, -5.349], [-3.078, 1.777, -5.345], [-1.536, 4.442, -5.353], [0.0, 7.108, -5.35], [-6.152, 3.555, -4.728], [3.076, 3.551, -4.727], [-3.076, 3.555, -4.728], [-1.536, 6.216, -4.728], [-1.536, 0.89, -4.728], [-0.0, 3.552, -4.728], [1.536, 6.216, -4.726], [-6.152, 3.552, -2.832], [3.076, 3.552, -2.832], [-3.076, 3.552, -2.832], [-1.538, 6.215, -2.832], [-1.538, 0.888, -2.832], [0.0, 3.552, -2.832], [1.538, 6.215, -2.832], [-4.614, 2.664, -2.209], [-3.076, 5.327, -2.209], [-1.538, 2.664, -2.209], [0.0, 5.327, -2.209], [0.0, 0.0, -2.209], [1.538, 2.664, -2.209], [3.076, 5.327, -2.209], [-4.614, 2.664, -0.315], [-3.076, 5.327, -0.315], [-1.538, 2.664, -0.315], [0.0, 5.327, -0.315], [0.0, 0.0, -0.315], [1.538, 2.664, -0.315], [3.076, 5.327, -0.315], [-6.152, 3.552, 0.315], [3.076, 3.552, 0.315], [-3.076, 3.552, 0.315], [-1.538, 6.215, 0.315], [-1.538, 0.888, 0.315], [0.0, 3.552, 0.315], [1.538, 6.215, 0.315], [-6.152, 3.552, 2.203], [3.076, 3.552, 2.203], [-3.076, 3.552, 2.203], [-1.538, 6.215, 2.203], [-1.538, 0.888, 2.203], [0.0, 3.552, 2.203], [1.538, 6.215, 2.203], [0.0, 1.776, 2.826], [1.538, 4.44, 2.826], [-4.614, 4.44, 2.826], [4.614, 4.44, 2.826], [-3.076, 1.776, 2.826], [-1.538, 4.44, 2.826], [0.0, 7.103, 2.826], [0.002, 1.778, 4.727], [1.538, 4.437, 4.723], [-4.612, 4.436, 4.727], [4.615, 4.44, 4.723], [-3.077, 1.776, 4.723], [-1.538, 4.439, 4.729], [-0.003, 7.102, 4.727], [-6.152, 3.55, 5.357], [3.079, 3.551, 5.348], [-3.074, 3.548, 5.361], [-1.542, 6.214, 5.36], [-1.54, 0.889, 5.349], [0.0, 3.554, 5.361], [1.537, 6.211, 5.348], [1.531, 6.21, 7.234], [3.08, 3.544, 7.234], [-1.537, 0.891, 7.235], [0.008, 3.557, 7.258], [-1.551, 6.216, 7.258], [-3.073, 3.536, 7.258], [-6.152, 3.548, 7.252], [1.554, 2.673, 7.851], [-4.612, 2.639, 7.85], [-0.02, 0.005, 7.851], [3.075, 5.324, 7.849], [-0.001, 5.341, 7.87], [-3.091, 5.315, 7.871], [-1.524, 2.652, 7.872], [3.076, 5.325, 9.732], [-4.673, 2.672, 9.758], [1.557, 2.604, 9.76], [0.04, 0.042, 9.76], [-0.054, 5.379, 9.784], [-3.096, 5.25, 9.786], [-1.462, 2.681, 9.788], [-6.151, 3.548, 10.301], [-1.599, 6.232, 10.352], [-3.062, 3.486, 10.352], [0.048, 3.593, 10.354], [3.086, 3.569, 10.491], [1.55, 6.194, 10.492], [-1.56, 0.884, 10.492], [1.383, 4.27, 11.872], [-3.144, 1.996, 11.874], [4.843, 4.386, 11.875], [-3.824, 3.955, 13.814], [0.03, 2.702, 13.821], [-0.813, 6.666, 13.816], [3.077, 5.328, 13.868], [-1.539, 4.442, 15.257], [-4.715, 1.871, 15.334], [-0.637, 0.488, 15.33], [2.285, 2.974, 15.334], [0.777, 4.891, 16.788], [-3.078, 6.222, 16.789], [-2.306, 2.213, 16.793], [-6.154, 3.555, 16.886], [-3.817, 4.002, 18.326], [-0.011, 2.692, 18.343], [-0.775, 6.641, 18.329], [3.078, 5.321, 18.328], [-1.529, 4.44, 19.826], [2.304, 3.107, 19.799], [-4.596, 1.765, 19.794], [-0.786, 0.473, 19.796], [-6.176, 3.518, 21.223], [-2.312, 2.251, 21.294], [-3.07, 6.256, 21.21], [0.803, 4.86, 21.276]]}, "structure_relaxed_in_r2scan": {"lattice_angstrom": [[6.152, 5.327, 0.0], [-7.689, 2.664, 0.0], [-0.089, -2.521, 38.521]], "species": ["Se", "Se", "Se", "Se", "Sc", "Sc", "Sc", "Sc", "Se", "Se", "Se", "Se", "Si", "Si", "Si", "Si", "Si", "Si", "Si", "C", "C", "C", "C", "C", "C", "C", "Si", "Si", "Si", "Si", "Si", "Si", "Si", "C", "C", "C", "C", "C", "C", "C", "Si", "Si", "Si", "Si", "Si", "Si", "Si", "C", "C", "C", "C", "C", "C", "C", "Si", "Si", "Si", "Si", "Si", "Si", "Si", "C", "C", "C", "C", "C", "C", "C", "Si", "Si", "Si", "Si", "Si", "Si", "Si", "C", "C", "C", "C", "C", "C", "C", "Si", "Si", "Si", "Si", "Si", "Si", "Si", "C", "C", "C", "C", "C", "C", "C", "Si", "Si", "Si", "Si", "Si", "Si", "Si", "C", "C", "C", "C", "C", "C", "C", "Si", "Si", "Si", "Si", "Si", "Si", "Si", "C", "C", "C", "C", "C", "C", "C", "Si", "Si", "Si", "Si", "Si", "Si", "Si", "C", "C", "C", "C", "C", "C", "C", "Sc", "Sc", "Sc", "Se", "Se", "Se", "Se", "Sc", "Sc", "Sc", "Sc", "Se", "Se", "Se", "Se", "Sc", "Sc", "Sc", "Sc", "Se", "Se", "Se", "Se", "Sc", "Sc", "Sc", "Sc"], "cartesian_positions_angstrom": [[-6.82, 3.876, -15.81], [3.859, 3.866, -15.732], [-2.934, 2.586, -15.697], [0.093, 5.154, -15.717], [-4.636, 4.285, -14.383], [-0.22, 5.846, -13.152], [3.398, 4.986, -13.201], [-1.443, 2.684, -13.294], [1.34, 3.295, -12.744], [-0.197, 0.25, -12.681], [-2.744, 5.097, -12.646], [-4.243, 2.078, -12.698], [0.014, 5.347, -10.457], [3.121, 5.313, -10.468], [-1.509, 2.645, -10.492], [1.528, 2.714, -10.362], [-0.046, 0.012, -10.342], [-4.568, 2.594, -10.33], [-3.056, 5.289, -10.284], [-6.132, 3.546, -9.877], [0.006, 3.563, -9.761], [-1.546, 6.225, -9.758], [3.091, 3.522, -9.776], [-3.06, 3.521, -9.762], [1.568, 6.186, -9.733], [-1.53, 0.896, -9.724], [0.006, 3.551, -7.882], [-1.535, 6.217, -7.861], [-6.139, 3.551, -7.885], [1.556, 6.197, -7.866], [3.084, 3.544, -7.864], [-1.535, 0.888, -7.863], [-3.064, 3.53, -7.86], [-1.532, 4.437, -7.256], [-4.605, 4.428, -7.255], [0.015, 1.771, -7.258], [0.01, 7.102, -7.265], [1.546, 4.428, -7.246], [4.616, 4.435, -7.242], [-3.068, 1.769, -7.233], [0.008, 1.773, -5.355], [1.542, 4.435, -5.35], [-4.611, 4.434, -5.351], [4.615, 4.436, -5.348], [-3.07, 1.773, -5.345], [-1.533, 4.437, -5.352], [0.004, 7.105, -5.355], [-6.148, 3.549, -4.725], [3.078, 3.547, -4.724], [-3.072, 3.55, -4.725], [-1.533, 6.214, -4.729], [-1.532, 0.886, -4.725], [0.003, 3.548, -4.727], [1.54, 6.213, -4.727], [-6.152, 3.552, -2.832], [3.076, 3.552, -2.832], [-3.076, 3.552, -2.832], [-1.538, 6.215, -2.832], [-1.538, 0.888, -2.832], [0.0, 3.552, -2.832], [1.538, 6.215, -2.832], [-4.614, 2.664, -2.209], [-3.076, 5.327, -2.209], [-1.538, 2.664, -2.209], [0.0, 5.327, -2.209], [0.0, 0.0, -2.209], [1.538, 2.664, -2.209], [3.076, 5.327, -2.209], [-4.614, 2.664, -0.315], [-3.076, 5.327, -0.315], [-1.538, 2.664, -0.315], [0.0, 5.327, -0.315], [0.0, 0.0, -0.315], [1.538, 2.664, -0.315], [3.076, 5.327, -0.315], [-6.152, 3.552, 0.315], [3.076, 3.552, 0.315], [-3.076, 3.552, 0.315], [-1.538, 6.215, 0.315], [-1.538, 0.888, 0.315], [0.0, 3.552, 0.315], [1.538, 6.215, 0.315], [-6.152, 3.552, 2.203], [3.076, 3.552, 2.203], [-3.076, 3.552, 2.203], [-1.538, 6.215, 2.203], [-1.538, 0.888, 2.203], [0.0, 3.552, 2.203], [1.538, 6.215, 2.203], [0.0, 1.776, 2.826], [1.538, 4.44, 2.826], [-4.614, 4.44, 2.826], [4.614, 4.44, 2.826], [-3.076, 1.776, 2.826], [-1.538, 4.44, 2.826], [0.0, 7.103, 2.826], [0.0, 1.778, 4.726], [1.537, 4.438, 4.722], [-4.613, 4.437, 4.726], [4.615, 4.44, 4.722], [-3.078, 1.776, 4.722], [-1.538, 4.439, 4.728], [-0.003, 7.102, 4.726], [-6.152, 3.551, 5.354], [3.078, 3.552, 5.343], [-3.074, 3.549, 5.355], [-1.541, 6.214, 5.355], [-1.541, 0.889, 5.343], [-0.0, 3.554, 5.355], [1.536, 6.211, 5.343], [1.53, 6.214, 7.231], [3.078, 3.545, 7.231], [-1.536, 0.892, 7.231], [0.009, 3.559, 7.255], [-1.552, 6.219, 7.255], [-3.075, 3.537, 7.255], [-6.153, 3.55, 7.253], [1.553, 2.677, 7.85], [-4.61, 2.641, 7.851], [-0.023, 0.005, 7.851], [3.074, 5.326, 7.844], [-0.002, 5.344, 7.869], [-3.092, 5.318, 7.868], [-1.524, 2.654, 7.868], [3.073, 5.327, 9.72], [-4.683, 2.68, 9.755], [1.554, 2.595, 9.755], [0.047, 0.048, 9.756], [-0.052, 5.374, 9.776], [-3.094, 5.258, 9.774], [-1.474, 2.681, 9.774], [-6.153, 3.55, 10.328], [-1.591, 6.233, 10.359], [-3.068, 3.497, 10.357], [0.039, 3.584, 10.358], [3.082, 3.574, 10.482], [1.552, 6.194, 10.484], [-1.566, 0.882, 10.483], [1.371, 4.278, 11.84], [-3.134, 1.998, 11.842], [4.827, 4.374, 11.838], [-3.83, 3.971, 13.835], [0.012, 2.716, 13.854], [-0.824, 6.669, 13.839], [3.068, 5.33, 13.897], [-1.545, 4.454, 15.248], [-4.703, 1.875, 15.311], [-0.645, 0.48, 15.352], [2.277, 2.994, 15.337], [0.763, 4.905, 16.812], [-3.084, 6.231, 16.814], [-2.314, 2.23, 16.811], [-6.146, 3.557, 16.869], [-3.871, 4.012, 18.341], [0.032, 2.666, 18.375], [-0.752, 6.716, 18.333], [3.092, 5.338, 18.369], [-1.533, 4.466, 19.822], [2.314, 3.142, 19.835], [-4.585, 1.777, 19.825], [-0.787, 0.467, 19.815], [-6.193, 3.571, 21.241], [-2.304, 2.247, 21.315], [-3.088, 6.257, 21.321], [0.775, 4.89, 21.319]]}}], "notes_on_the_results": {"notes": ["the search could add or remove atoms at the chemical potentials given, as if from a reservoir, and the interface energy includes what that gained; had the two crystals been their only source, with pure elements left over, the same cells would give 1.31 J/m², or less if those elements reacted in turn"]}, "run_times": ["structure search with the learned potential PET-MAD, 4 runs (120 to 222 atoms): 527 to 666 s each on 16 vCPUs (Intel Xeon).", "r²SCAN relaxation in our DFT code, 3 runs (120 to 222 atoms): 228 to 658 s each on 16 vCPUs (AMD EPYC, Intel Xeon).", "r²SCAN single point in our DFT code (222 atoms): 792 s on 16 vCPUs (AMD EPYC).", "r²SCAN single point in our DFT code, 2 runs (120 to 165 atoms): 94 to 165 s each on 16 vCPUs (AMD EPYC, Intel Xeon)."]}